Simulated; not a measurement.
{"formula": "BaYMnS4", "space_group": "P-1", "property": "magnetic ground state among collinear orders", "method": {"name": "r²SCAN", "program": "dft", "known_error": "On insulators without a U in our tests, it told rightly whether a magnet has a net moment or is an antiferromagnet in 124 of 135, missed measured ordered moments by 0.4 μB on average, and gave an order to 9 of 22 that really have none. Its competing phases and elements may have used any of our builds. Put on one zero, their energies agreed within 0.13 meV per atom in nine of ten, but about one magnetic run in fifty ended in another state."}, "notes": ["The moments are spins alone, and a site's is that within a sphere whose radius is about 0.4 of its atom's shortest bond.", "A label such as S3 counts that element's sites, in the structure's order."], "caution": "Some of these results are doubtful; see the notes after them.", "values": {"magnetic_order": "antiferromagnetic", "kind_of_order_is_decided_in_this_method": true, "net_moment_μB_per_formula_unit": 0.0, "site_moments_μB": {"Mn": [3.45, -3.45], "S3": [0.04, -0.04], "S2": [0.05, -0.05], "S1": [0.06, -0.06], "S4": [0.04, -0.04]}, "list_of_orders_from_another_structure_or_filling": [{"order": "the ground state's order (spins opposed in half of the Mn–Mn pairs at 5.00 Å, half at 5.82 Å, all at 6.28 Å, half at 6.30 Å and all at 6.63 Å)", "energy_meV_per_magnetic_atom": -19.6}, {"order": "spins opposed in none of the Mn–Mn pairs at 5.00 Å, all at 5.82 Å, none at 6.28 Å, none at 6.30 Å and all at 6.63 Å", "energy_meV_per_magnetic_atom": -8.7}, {"order": "spins opposed in half of the Mn–Mn pairs at 5.00 Å, half at 5.82 Å, all at 6.28 Å, half at 6.30 Å and none at 6.63 Å", "energy_meV_per_magnetic_atom": -5.6}, {"order": "spins opposed in none of the Mn–Mn pairs at 5.00 Å, all at 5.82 Å, none at 6.28 Å, all at 6.30 Å and all at 6.63 Å", "energy_meV_per_magnetic_atom": -5.5}, {"order": "parallel spins", "energy_meV_per_magnetic_atom": 0}, {"order": "spins opposed in all of the Mn–Mn pairs at 5.00 Å, none at 5.82 Å, none at 6.28 Å, none at 6.30 Å and all at 6.63 Å", "energy_meV_per_magnetic_atom": 1.8}]}, "structure": {"cell": {"a": 6.307, "b": 6.685, "c": 8.542, "alpha": 72.45, "beta": 89.95, "gamma": 85.06}, "sites": [["Ba", "2i", 0.2461, 0.259, 0.4395], ["Y", "2i", 0.2097, 0.2442, 0.9418], ["Mn", "2i", 0.2666, 0.7652, 0.8256], ["S", "2i", 0.0067, 0.9865, 0.2251], ["S", "2i", 0.2287, 0.5553, 0.0883], ["S", "2i", 0.2518, 0.5654, 0.6497], ["S", "2i", 0.4972, 0.9944, 0.2094]], "relaxed_in": "r²SCAN", "starting_structure": "a calculated one from the Alexandria database"}, "ground_state": {"method": "r²SCAN", "program": "dft", "energy_above_hull_meV_per_atom": 98}, "notes_on_the_results": {"notes": ["By their coarse meshes of k-points, the list's energies can be several meV off.", "The runs in the list of orders had another structure, spin state or filling of the orbitals than the ground state, so their energies don't measure the coupling of its spins.", "The crystal's relaxation began in space group P2_1/m with 14 atoms in the primitive cell, and didn't keep that symmetry.", "Spins are parallel out to 4.69 Å, and opposed in all of the Mn–Mn pairs at 5.33 Å and in none at 5.82 Å. The spins form alternating (110) layers, 4.7 Å apart.", "This is the lowest state found from ten collinear starts. The list's distances and energies, per Mn, are from rougher runs with fewer k-points, on the structure to which parallel spins first relaxed. With the two compared states relaxed and with the full k-points, this state lies 18.3 meV per Mn below parallel spins. The list leaves out further states, from +0.5 up. In the list, the state at 0 is a metal.", "Parallel spins gain 35 meV per Mn by a distortion that changes the crystal's symmetry, to which an opposed order led, and the comparison allows for that.", "Without a U, the gap in r²SCAN of a compound with moments on an open d shell can be several times too narrow."]}}